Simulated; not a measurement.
{"formula": "AgAl6", "space_group": "R-3m", "property": "Bader charges", "method": {"name": "r²SCAN, with Bader's analysis of the density", "program": "our DFT code", "known_error": "In our tests on over 100 crystals, our DFT code's and VASP's mean charges of an element differed by 0.01 e in the median, and by about 0.3 e at most, in perchlorates, where our DFT code's match a calculation with all the electrons."}, "notes": ["Sites are numbered by element in the order of the structure's list, and are given only where an element's atoms differ by 0.05 e or more.", "A Bader charge is not an oxidation state: in a salt it's usually smaller, and in an alloy it also counts how the atoms share the space.", "Our own script averages the atoms' charges, and gives any maximum of the density on a bond between two like atoms of a non-metal or metalloid to those atoms.", "Electrons between the atoms, as in an electride, count as an atom's unless the density has a maximum there."], "values": {"mean_charges_e": {"Ag": -0.61, "Al": 0.1}, "charges_of_unlike_sites_e": {"Al1": 0.01, "Al2": 0.29, "Al3": 0.01}, "mean_basin_volumes_Å3": {"Ag": 19.0, "Al": 15.6}}, "structure": {"cell": {"a": 2.862, "c": 47.739}, "sites": [["Ag", "3a", 0, 0, 0], ["Al", "6c", 0, 0, 0.1427], ["Al", "6c", 0, 0, 0.2857], ["Al", "6c", 0, 0, 0.4284]], "relaxed_in": "r²SCAN", "starting_structure": "a calculated one from the Alexandria database"}, "ground_state": {"method": "r²SCAN", "program": "our DFT code", "energy_above_hull_meV_per_atom": 8, "magnetic_order": "none"}, "run_times": {"this_property": ["Our DFT code, r²SCAN single point with Bader charges (7 atoms, 968 k-points): 10 s on 4 vCPUs (AMD EPYC)."]}}